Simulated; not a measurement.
{"material": "ZrPt₃ on AlGaN₂(0001)", "family": "contacts to nitride semiconductors", "design": {"semiconductor": "AlGaN2", "face": "(0001)", "contact": "ZrPt3"}, "name": "ZrPt₃ on AlGaN₂(0001)", "semiconductor": "AlGaN2", "semiconductor_face": "(0001)", "contact": "ZrPt3", "contact_structure": "relaxed from COD 1522858", "contact_space_group": "Pm-3m", "spin": "none, so any magnetic order is left out", "terminating_element": null, "segregated_element": null, "method": "Periodic cells of alternating semiconductor and contact, each with two interfaces and its own orientation of the contact, which takes the strain. The learned potential PET-MAD chose each cell's endings and arrangement. Our DFT code then relaxed all but the semiconductor's middle in r²SCAN (PAW, 480 eV). A barrier joins r²SCAN's Fermi level to the bulk's HSE06 band edges through the electrostatic potential in that middle, with spin–orbit coupling in the valence edge. It is the named face's, and the interface energy is the mean of that face's and the opposite one's. The interface energy is against the bulk semiconductor and the strained contact, whose strain energy is the learned potential's, at the chemical potentials given, which are in the middle of any range that is left free, and against the pure element for any added atoms. That with no reservoir has each cell at the potentials that favour it least, of those that the two crystals allow with the difference between the two mixed elements held as given. A relaxation has settled once its forces are under 0.12 eV/Å and the next step promises under 0.03 eV, or once they are under 0.35 eV/Å and two steps have gained under 0.03 eV.", "check_against_measurements": {"summary": "This method failed its comparison with measurements on such contacts. Against published electron barriers of 13 contacts on GaN and AlN, it was 1.16 eV off (root mean square), though studies of n-type and p-type layers differ by more than that among themselves. Within one study, the difference between two contacts was 1.00 eV off, which is worse than the 0.42 eV of predicting none. AlGaN₂, BN, most compounds and interface energies are unchecked. That comparison came before the search was made to favour stoichiometric faces, and a rerun of most of its cases was still worse than predicting none. The calculated gaps of GaN and AlN are 3.15 and 5.61 eV, against a measured 3.43 (Liu et al., MRS Proceedings) and 6.02 (Physical Review B 82, 075208, 2010). So these values are this method's, and aren't known to be a real contact's.", "properties": {}}, "notes": ["across this face the ordered alloy is a stack of pure planes, and each face is tried with only three of its four endings, so which parent compound's layer the contact meets, and a surplus of up to a plane, needn't be a preference", "on this polar face the barrier is rough, as the potential's slope in the semiconductor's middle is followed in a straight line to the face", "every interface is clean and at 0 K; the search lets the outer 3 to 4 Å of each crystal mix, which for a reactive metal can take up most or all of the contact, as that may be only 11 Å thick", "the search is short and can miss the lowest arrangement, and the barriers have no image lowering or band bending", "the k-mesh is shifted to leave out the zone's centre, so states at a band's very edge aren't sampled; a negative barrier means that the Fermi level lies in the band, and its size is rough", "VASP supplied the band edges' small steps from the k-mesh to the true extrema, and the spin–orbit shift", "the two mixed elements' chemical potentials differ as the energies of formation of AlN and GaN do, or as nearly as the contact allows", "in choosing the cells, any more or less N than a stoichiometric face has was priced at whichever end of the semiconductor's range of chemical potentials favours it least", "AlGaN₂ is an ordered crystal, which stands for the alloy with equal parts", "the search could add or remove outer atoms, so the element that meets the contact needn't be the one that usually ends this face"], "electron_barrier_eV": 2.13, "hole_barrier_eV": 2.06, "hse06_band_gap_eV": 4.18, "interface_energy_J_per_m2": 1.35, "interface_energy_with_no_reservoir_J_per_m2": 2.08, "values_are": "means over the cells", "cells_without_a_result": 0, "barrier_standard_error_eV": 0.19, "barrier_standard_error_is": "from the 0.27 eV by which such a contact's cells usually scatter", "chemical_potentials_against_the_elements_eV": {"Al": -2.6, "Ga": -0.65, "N": -0.65, "Zr": -2.22, "Pt": -0.74}, "cells": [{"contact_face": "(110)", "contact_strains_percent": [4.3, -4.2], "area_angstrom2": 68.5, "formula": "Al32Ga39N72Pt37Zr15", "electron_barrier_eV": 2.14, "hole_barrier_eV": 2.05, "interface_energy_J_per_m2": 1.32, "rough_electron_barrier_at_the_opposite_face_eV": 1.0, "k_mesh": [6, 2, 1], "largest_force_eV_per_angstrom": 0.113, "relaxation_settled": true, "thickest_mixed_layer_angstrom": 0.6, "contact_atoms": 52, "contact_atoms_over_3.6_angstrom_from_the_semiconductors": 34, "structure_from_the_learned_potential": {"lattice_angstrom": [[0.0, 5.448, 0.0], [-12.582, 0.0, 0.0], [2.241, -0.462, 35.989]], "species": ["Zr", "Zr", "Pt", "Zr", "Pt", "Pt", "Pt", "Pt", "Pt", "Pt", "Pt", "Pt", "Pt", "Pt", "Zr", "Zr", "Zr", "Pt", "Ga", "Zr", "N", "N", "N", "N", "N", "N", "N", "N", "Ga", "Ga", "Ga", "Ga", "Ga", "Ga", "Ga", "Ga", "N", "N", "N", "N", "N", "N", "N", "N", "Al", "Al", "Al", "Al", "Al", "Al", "Al", "Al", "N", "N", "N", "N", "N", "N", "N", "N", "Ga", "Ga", "Ga", "Ga", "Ga", "Ga", "Ga", "Ga", "N", "N", "N", "N", "N", "N", "N", "N", "Al", "Al", "Al", "Al", "Al", "Al", "Al", "Al", "N", "N", "N", "N", "N", "N", "N", "N", "Ga", "Ga", "Ga", "Ga", "Ga", "Ga", "Ga", "Ga", "N", "N", "N", "N", "N", "N", "N", "N", "Al", "Al", "Al", "Al", "Al", "Al", "Al", "Al", "N", "N", "N", "N", "N", "N", "N", "N", "Ga", "Ga", "Ga", "Ga", "Ga", "Ga", "Ga", "Ga", "N", "N", "N", "N", "N", "N", "N", "N", "Al", "Al", "Al", "Al", "Al", "Al", "Al", "Al", "N", "N", "N", "N", "N", "N", "N", "N", "Ga", "Ga", "Ga", "Ga", "Ga", "Ga", "Zr", "Zr", "Pt", "Pt", "Pt", "Pt", "Pt", "Pt", "Pt", "Zr", "Zr", "Pt", "Pt", "Pt", "Zr", "Pt", "Pt", "Pt", "Pt", "Pt", "Pt", "Pt", "Pt", "Pt", "Zr", "Zr", "Zr", "Pt", "Pt", "Pt", "Pt", "Pt", "Pt"], "cartesian_positions_angstrom": [[-10.708, 2.95, -15.926], [-2.202, 2.95, -15.802], [-6.409, 0.213, -15.836], [-6.413, 2.941, -15.773], [-10.677, 0.234, -15.829], [-2.207, 0.237, -15.781], [-8.546, 1.54, -14.581], [-8.51, 4.356, -14.53], [-4.398, 1.506, -14.341], [-4.431, 4.357, -14.289], [-0.134, 4.418, -14.317], [-0.107, 1.605, -14.093], [-2.337, 2.989, -13.185], [-10.438, 3.014, -13.261], [-6.613, 0.156, -12.866], [-2.444, 0.275, -12.757], [-10.295, 0.305, -12.739], [-7.647, 2.862, -12.496], [-5.123, 2.866, -12.405], [-0.036, 3.426, -11.791], [-9.51, 0.038, -10.677], [-6.287, 0.071, -10.681], [-3.085, 0.041, -10.651], [0.002, 5.281, -10.578], [-4.701, 2.771, -10.505], [-11.108, 2.667, -10.428], [-7.852, 2.76, -10.427], [-1.492, 2.674, -10.411], [-7.872, 4.612, -9.953], [-4.714, 4.615, -9.952], [-9.448, 1.834, -9.902], [-3.14, 1.838, -9.892], [-6.279, 1.842, -9.854], [-10.939, 4.51, -9.765], [-1.647, 4.528, -9.755], [0.0, 1.593, -9.717], [-4.716, 4.567, -7.973], [-7.867, 4.575, -7.967], [-3.152, 1.815, -7.928], [-9.434, 1.812, -7.93], [-6.284, 1.826, -7.911], [-10.997, 4.532, -7.858], [-1.585, 4.535, -7.852], [-0.001, 1.758, -7.822], [-7.862, 2.745, -7.355], [-4.72, 2.745, -7.344], [-6.291, 0.013, -7.342], [-1.589, 2.698, -7.294], [-10.992, 2.697, -7.295], [-9.412, 0.014, -7.304], [-3.173, 0.014, -7.304], [0.002, 5.409, -7.237], [-9.43, 0.003, -5.43], [-11.006, 2.717, -5.423], [-6.292, 5.452, -5.453], [-7.864, 2.735, -5.459], [-3.155, 5.451, -5.431], [-4.718, 2.737, -5.454], [-0.001, -0.018, -5.388], [-1.578, 2.717, -5.423], [-10.996, 4.533, -4.741], [-12.582, 1.813, -4.743], [-7.856, 4.542, -4.756], [-9.424, 1.82, -4.752], [-4.728, 4.544, -4.753], [-6.292, 1.823, -4.77], [-1.587, 4.533, -4.741], [-3.158, 1.82, -4.75], [-11.009, 4.54, -2.798], [-12.582, 1.816, -2.798], [-7.864, 4.54, -2.798], [-9.436, 1.816, -2.798], [-4.718, 4.54, -2.798], [-6.291, 1.816, -2.798], [-1.573, 4.54, -2.798], [-3.145, 1.816, -2.798], [-9.436, 0.0, -2.226], [-11.009, 2.724, -2.226], [-6.291, 5.448, -2.226], [-7.864, 2.724, -2.226], [-3.145, 5.448, -2.226], [-4.718, 2.724, -2.226], [0.0, 0.0, -2.226], [-1.573, 2.724, -2.226], [-9.436, 0.0, -0.334], [-11.009, 2.724, -0.334], [-6.291, 5.448, -0.334], [-7.864, 2.724, -0.334], [-3.145, 5.448, -0.334], [-4.718, 2.724, -0.334], [0.0, 0.0, -0.334], [-1.573, 2.724, -0.334], [-11.009, 4.54, 0.334], [-12.582, 1.816, 0.334], [-7.864, 4.54, 0.334], [-9.436, 1.816, 0.334], [-4.718, 4.54, 0.334], [-6.291, 1.816, 0.334], [-1.573, 4.54, 0.334], [-3.145, 1.816, 0.334], [-11.009, 4.54, 2.3], [-12.582, 1.816, 2.3], [-7.864, 4.54, 2.3], [-9.436, 1.816, 2.3], [-4.718, 4.54, 2.3], [-6.291, 1.816, 2.3], [-1.573, 4.54, 2.3], [-3.145, 1.816, 2.3], [-9.436, 0.0, 2.872], [-11.009, 2.724, 2.872], [-6.291, 5.448, 2.872], [-7.864, 2.724, 2.872], [-3.145, 5.448, 2.872], [-4.718, 2.724, 2.872], [0.0, 0.0, 2.872], [-1.573, 2.724, 2.872], [-9.418, -0.0, 4.766], [-10.999, 2.721, 4.766], [-6.291, 5.457, 4.788], [-7.847, 2.73, 4.777], [-3.165, 5.448, 4.766], [-4.737, 2.729, 4.777], [-0.001, -0.006, 4.755], [-1.585, 2.721, 4.766], [-10.998, 4.548, 5.397], [-12.583, 1.813, 5.392], [-7.852, 4.538, 5.457], [-9.413, 1.816, 5.417], [-4.73, 4.537, 5.457], [-6.292, 1.817, 5.477], [-1.586, 4.548, 5.397], [-3.17, 1.816, 5.418], [-1.588, 4.552, 7.353], [-10.994, 4.553, 7.353], [-3.178, 1.815, 7.378], [-9.403, 1.816, 7.378], [-12.582, 1.805, 7.355], [-7.854, 4.536, 7.44], [-4.728, 4.537, 7.442], [-6.29, 1.821, 7.482], [-10.986, 2.728, 7.858], [-1.596, 2.728, 7.86], [-12.582, 5.421, 7.897], [-9.429, 0.012, 7.962], [-3.152, 0.012, 7.964], [-6.291, 5.445, 8.045], [-7.872, 2.729, 8.04], [-4.71, 2.729, 8.04], [-10.999, 2.726, 9.713], [-1.586, 2.726, 9.716], [-12.584, 5.393, 9.815], [-3.122, 0.035, 9.863], [-9.46, 0.037, 9.86], [-6.292, 5.431, 9.968], [-7.916, 2.733, 9.982], [-4.667, 2.732, 9.983], [-12.582, 1.775, 10.216], [-11.028, 4.492, 10.536], [-1.556, 4.492, 10.542], [-3.006, 1.838, 10.667], [-9.579, 1.837, 10.664], [-6.292, 1.887, 10.75], [-4.623, 4.565, 10.986], [-7.961, 4.565, 10.987], [-12.583, 3.059, 12.267], [-10.254, 4.048, 12.944], [-2.333, 4.041, 12.954], [-2.146, 1.259, 12.989], [-10.454, 1.262, 12.978], [-6.291, 1.087, 13.074], [-6.291, 3.832, 13.111], [-4.197, 2.493, 14.266], [-8.394, 2.492, 14.246], [-12.592, 5.199, 14.406], [-4.207, 5.24, 14.466], [-8.371, 5.241, 14.46], [-12.592, 2.414, 14.671], [-6.284, 3.848, 15.904], [-10.47, 3.844, 15.865], [-2.126, 3.842, 15.899], [-6.282, 1.135, 15.902], [-10.469, 1.108, 15.893], [-2.124, 1.112, 15.917], [-8.402, 2.486, 17.234], [-12.589, 2.486, 17.394], [-4.172, 2.487, 17.323], [-8.36, 5.208, 17.286], [-12.6, 5.204, 17.231], [-4.214, 5.21, 17.281], [-6.289, 1.129, 18.687], [-10.506, 1.12, 18.751], [-2.085, 1.123, 18.785], [-6.287, 3.843, 18.702], [-10.503, 3.852, 18.727], [-2.075, 3.842, 18.795]]}, "structure_relaxed_in_r2scan": {"lattice_angstrom": [[0.0, 5.448, 0.0], [-12.582, 0.0, 0.0], [2.25, -0.375, 35.973]], "species": ["Zr", "Zr", "Pt", "Zr", "Pt", "Pt", "Pt", "Pt", "Pt", "Pt", "Pt", "Pt", "Pt", "Pt", "Zr", "Zr", "Zr", "Pt", "Ga", "Zr", "N", "N", "N", "N", "N", "N", "N", "N", "Ga", "Ga", "Ga", "Ga", "Ga", "Ga", "Ga", "Ga", "N", "N", "N", "N", "N", "N", "N", "N", "Al", "Al", "Al", "Al", "Al", "Al", "Al", "Al", "N", "N", "N", "N", "N", "N", "N", "N", "Ga", "Ga", "Ga", "Ga", "Ga", "Ga", "Ga", "Ga", "N", "N", "N", "N", "N", "N", "N", "N", "Al", "Al", "Al", "Al", "Al", "Al", "Al", "Al", "N", "N", "N", "N", "N", "N", "N", "N", "Ga", "Ga", "Ga", "Ga", "Ga", "Ga", "Ga", "Ga", "N", "N", "N", "N", "N", "N", "N", "N", "Al", "Al", "Al", "Al", "Al", "Al", "Al", "Al", "N", "N", "N", "N", "N", "N", "N", "N", "Ga", "Ga", "Ga", "Ga", "Ga", "Ga", "Ga", "Ga", "N", "N", "N", "N", "N", "N", "N", "N", "Al", "Al", "Al", "Al", "Al", "Al", "Al", "Al", "N", "N", "N", "N", "N", "N", "N", "N", "Ga", "Ga", "Ga", "Ga", "Ga", "Ga", "Zr", "Zr", "Pt", "Pt", "Pt", "Pt", "Pt", "Pt", "Pt", "Zr", "Zr", "Pt", "Pt", "Pt", "Zr", "Pt", "Pt", "Pt", "Pt", "Pt", "Pt", "Pt", "Pt", "Pt", "Zr", "Zr", "Zr", "Pt", "Pt", "Pt", "Pt", "Pt", "Pt"], "cartesian_positions_angstrom": [[-10.698, 2.971, -15.925], [-2.211, 2.977, -15.838], [-6.435, 0.224, -15.804], [-6.445, 2.953, -15.827], [-10.694, 0.253, -15.777], [-2.23, 0.265, -15.729], [-8.552, 1.545, -14.554], [-8.492, 4.37, -14.457], [-4.414, 1.539, -14.351], [-4.446, 4.369, -14.287], [-0.152, 4.432, -14.314], [-0.124, 1.62, -14.141], [-2.357, 2.994, -13.2], [-10.434, 3.008, -13.248], [-6.601, 0.175, -12.852], [-2.449, 0.271, -12.783], [-10.291, 0.296, -12.761], [-7.602, 2.827, -12.482], [-5.084, 2.873, -12.408], [-0.041, 3.427, -11.842], [-9.511, 0.031, -10.669], [-6.296, 0.069, -10.656], [-3.079, 0.032, -10.654], [0.003, 5.291, -10.556], [-4.7, 2.77, -10.495], [-11.104, 2.673, -10.405], [-7.846, 2.759, -10.409], [-1.488, 2.68, -10.394], [-7.88, 4.608, -9.952], [-4.711, 4.615, -9.955], [-9.446, 1.831, -9.912], [-3.132, 1.835, -9.906], [-6.276, 1.844, -9.849], [-10.946, 4.509, -9.773], [-1.635, 4.526, -9.763], [0.005, 1.611, -9.723], [-4.715, 4.567, -7.959], [-7.867, 4.574, -7.948], [-3.15, 1.812, -7.922], [-9.433, 1.811, -7.92], [-6.278, 1.825, -7.894], [-10.996, 4.533, -7.848], [-1.585, 4.535, -7.844], [-0.001, 1.761, -7.812], [-7.861, 2.742, -7.36], [-4.714, 2.743, -7.348], [-6.29, 0.012, -7.341], [-1.587, 2.698, -7.303], [-10.992, 2.698, -7.303], [-9.414, 0.015, -7.304], [-3.169, 0.014, -7.306], [0.002, 5.411, -7.244], [-9.43, 0.002, -5.42], [-11.005, 2.716, -5.419], [-6.289, 5.45, -5.444], [-7.863, 2.733, -5.454], [-3.152, 5.451, -5.423], [-4.715, 2.735, -5.447], [0.0, -0.018, -5.382], [-1.576, 2.716, -5.419], [-10.996, 4.531, -4.745], [-12.581, 1.812, -4.749], [-7.856, 4.54, -4.759], [-9.424, 1.819, -4.756], [-4.725, 4.542, -4.756], [-6.29, 1.822, -4.774], [-1.585, 4.532, -4.746], [-3.155, 1.819, -4.754], [-11.009, 4.54, -2.798], [-12.582, 1.816, -2.798], [-7.864, 4.54, -2.798], [-9.436, 1.816, -2.798], [-4.718, 4.54, -2.798], [-6.291, 1.816, -2.798], [-1.573, 4.54, -2.798], [-3.145, 1.816, -2.798], [-9.436, 0.0, -2.226], [-11.009, 2.724, -2.226], [-6.291, 5.448, -2.226], [-7.864, 2.724, -2.226], [-3.145, 5.448, -2.226], [-4.718, 2.724, -2.226], [0.0, 0.0, -2.226], [-1.573, 2.724, -2.226], [-9.436, 0.0, -0.334], [-11.009, 2.724, -0.334], [-6.291, 5.448, -0.334], [-7.864, 2.724, -0.334], [-3.145, 5.448, -0.334], [-4.718, 2.724, -0.334], [0.0, 0.0, -0.334], [-1.573, 2.724, -0.334], [-11.009, 4.54, 0.334], [-12.582, 1.816, 0.334], [-7.864, 4.54, 0.334], [-9.436, 1.816, 0.334], [-4.718, 4.54, 0.334], [-6.291, 1.816, 0.334], [-1.573, 4.54, 0.334], [-3.145, 1.816, 0.334], [-11.009, 4.54, 2.3], [-12.582, 1.816, 2.3], [-7.864, 4.54, 2.3], [-9.436, 1.816, 2.3], [-4.718, 4.54, 2.3], [-6.291, 1.816, 2.3], [-1.573, 4.54, 2.3], [-3.145, 1.816, 2.3], [-9.436, 0.0, 2.872], [-11.009, 2.724, 2.872], [-6.291, 5.448, 2.872], [-7.864, 2.724, 2.872], [-3.145, 5.448, 2.872], [-4.718, 2.724, 2.872], [0.0, 0.0, 2.872], [-1.573, 2.724, 2.872], [-9.42, -0.013, 4.758], [-11.0, 2.711, 4.758], [-6.29, 5.444, 4.78], [-7.848, 2.717, 4.768], [-3.161, 5.435, 4.759], [-4.733, 2.717, 4.768], [-0.0, -0.016, 4.747], [-1.583, 2.711, 4.758], [-11.0, 4.536, 5.404], [-12.582, 1.8, 5.398], [-7.854, 4.524, 5.456], [-9.415, 1.803, 5.419], [-4.727, 4.524, 5.457], [-6.291, 1.805, 5.474], [-1.582, 4.536, 5.404], [-3.166, 1.802, 5.42], [-1.584, 4.529, 7.35], [-10.998, 4.53, 7.349], [-3.172, 1.791, 7.371], [-9.41, 1.792, 7.369], [-12.582, 1.785, 7.344], [-7.858, 4.508, 7.427], [-4.723, 4.508, 7.429], [-6.291, 1.793, 7.465], [-10.992, 2.704, 7.874], [-1.59, 2.704, 7.876], [-12.582, 5.405, 7.918], [-9.434, -0.012, 7.966], [-3.147, -0.013, 7.971], [-6.291, 5.415, 8.037], [-7.875, 2.695, 8.036], [-4.707, 2.694, 8.037], [-10.994, 2.696, 9.719], [-1.589, 2.696, 9.722], [-12.582, 5.38, 9.82], [-3.122, -0.003, 9.858], [-9.458, -0.002, 9.851], [-6.291, 5.385, 9.943], [-7.911, 2.672, 9.966], [-4.672, 2.672, 9.966], [-12.582, 1.755, 10.289], [-11.024, 4.464, 10.56], [-1.554, 4.461, 10.567], [-2.99, 1.783, 10.692], [-9.594, 1.782, 10.688], [-6.292, 1.802, 10.735], [-4.626, 4.489, 10.939], [-7.96, 4.489, 10.94], [-12.577, 3.129, 12.268], [-10.231, 4.159, 12.952], [-2.343, 4.152, 12.963], [-2.141, 1.356, 13.022], [-10.443, 1.361, 13.014], [-6.287, 1.257, 13.105], [-6.288, 4.004, 13.124], [-4.194, 2.606, 14.255], [-8.386, 2.606, 14.244], [-12.591, 5.312, 14.466], [-4.216, 5.35, 14.499], [-8.362, 5.35, 14.497], [-12.596, 2.539, 14.667], [-6.284, 3.959, 15.936], [-10.471, 3.961, 15.888], [-2.124, 3.96, 15.923], [-6.286, 1.253, 15.914], [-10.468, 1.237, 15.908], [-2.131, 1.239, 15.932], [-8.4, 2.597, 17.258], [-12.59, 2.593, 17.396], [-4.184, 2.599, 17.332], [-8.371, 5.319, 17.265], [-12.59, 5.317, 17.213], [-4.216, 5.319, 17.258], [-6.296, 1.235, 18.703], [-10.502, 1.231, 18.769], [-2.098, 1.228, 18.787], [-6.299, 3.947, 18.74], [-10.504, 3.967, 18.746], [-2.082, 3.952, 18.804]]}}, {"contact_face": "(111)", "contact_strains_percent": [-4.2, -4.2], "area_angstrom2": 25.7, "formula": "Al12Ga15N27Pt15Zr6", "electron_barrier_eV": 2.12, "hole_barrier_eV": 2.07, "interface_energy_J_per_m2": 1.37, "rough_electron_barrier_at_the_opposite_face_eV": 1.2, "k_mesh": [6, 6, 1], "largest_force_eV_per_angstrom": 0.053, "relaxation_settled": true, "thickest_mixed_layer_angstrom": 0.0, "contact_atoms": 21, "contact_atoms_over_3.6_angstrom_from_the_semiconductors": 16, "structure_from_the_learned_potential": {"lattice_angstrom": [[0.0, 5.448, 0.0], [-4.718, -2.724, 0.0], [-1.576, -0.904, 36.911]], "species": ["Zr", "Pt", "Pt", "Pt", "Zr", "N", "N", "N", "Ga", "Ga", "Ga", "N", "N", "N", "Al", "Al", "Al", "N", "N", "N", "Ga", "Ga", "Ga", "N", "N", "N", "Al", "Al", "Al", "N", "N", "N", "Ga", "Ga", "Ga", "N", "N", "N", "Al", "Al", "Al", "N", "N", "N", "Ga", "Ga", "Ga", "Al", "N", "N", "N", "Al", "Al", "N", "N", "Ga", "Ga", "Ga", "N", "Zr", "Pt", "Pt", "Pt", "Pt", "Pt", "Pt", "Zr", "Pt", "Pt", "Pt", "Zr", "Pt", "Pt", "Pt", "Zr"], "cartesian_positions_angstrom": [[-3.148, -1.826, -14.194], [-0.782, 2.262, -14.248], [-3.155, 0.903, -14.251], [-0.791, -0.475, -14.252], [-0.001, 3.632, -11.912], [-3.232, 0.036, -10.571], [-4.708, 2.631, -10.574], [-1.499, 2.778, -10.57], [-0.005, 1.71, -9.84], [-1.661, -0.853, -9.84], [-3.054, 1.864, -9.84], [-0.0, 1.798, -7.906], [-1.586, -0.899, -7.906], [-3.129, 1.823, -7.906], [-3.152, 0.003, -7.306], [0.0, 5.44, -7.305], [-1.565, 2.728, -7.306], [-3.149, 0.002, -5.436], [-0.001, -0.003, -5.435], [-1.571, 2.726, -5.435], [-4.719, -0.909, -4.749], [-1.575, 4.542, -4.749], [-3.145, 1.817, -4.749], [-4.718, -0.908, -2.798], [-1.573, 4.54, -2.798], [-3.145, 1.816, -2.798], [-3.145, 0.0, -2.226], [0.0, 0.0, -2.226], [-1.573, 2.724, -2.226], [-3.145, 0.0, -0.334], [0.0, 0.0, -0.334], [-1.573, 2.724, -0.334], [-4.718, -0.908, 0.334], [-1.573, 4.54, 0.334], [-3.145, 1.816, 0.334], [-4.718, -0.908, 2.3], [-1.573, 4.54, 2.3], [-3.145, 1.816, 2.3], [-3.145, 0.0, 2.872], [0.0, 0.0, 2.872], [-1.573, 2.724, 2.872], [-3.146, 0.002, 4.758], [-0.002, 0.001, 4.775], [-1.573, 2.724, 4.773], [-4.71, -0.901, 5.425], [-1.583, 4.545, 5.425], [-3.145, 1.809, 5.425], [-3.145, 0.002, 8.018], [-1.59, 4.549, 7.397], [0.015, 1.83, 7.397], [-3.142, 1.799, 7.397], [-4.718, -2.722, 7.918], [-1.572, 2.726, 7.932], [-4.72, -2.724, 9.782], [-1.574, 2.725, 9.81], [-3.162, 1.901, 10.543], [-0.068, 1.76, 10.544], [-1.493, 4.512, 10.544], [-3.148, -0.001, 10.02], [-3.15, -0.002, 13.066], [-0.823, 4.065, 12.966], [-0.792, 1.396, 12.966], [-3.118, 2.705, 12.966], [-2.355, 1.349, 15.436], [-4.716, 0.01, 15.437], [-2.376, -1.366, 15.439], [-0.003, -0.003, 15.313], [-3.939, -1.366, 17.812], [-1.574, -0.003, 17.814], [-3.937, 1.362, 17.813], [-1.577, 2.721, 17.876], [-0.787, 4.094, 20.235], [-3.162, 2.719, 20.234], [-0.783, 1.349, 20.237], [-3.15, -0.004, 20.232]]}, "structure_relaxed_in_r2scan": {"lattice_angstrom": [[0.0, 5.448, 0.0], [-4.718, -2.724, 0.0], [-1.572, -0.923, 36.889]], "species": ["Zr", "Pt", "Pt", "Pt", "Zr", "N", "N", "N", "Ga", "Ga", "Ga", "N", "N", "N", "Al", "Al", "Al", "N", "N", "N", "Ga", "Ga", "Ga", "N", "N", "N", "Al", "Al", "Al", "N", "N", "N", "Ga", "Ga", "Ga", "N", "N", "N", "Al", "Al", "Al", "N", "N", "N", "Ga", "Ga", "Ga", "Al", "N", "N", "N", "Al", "Al", "N", "N", "Ga", "Ga", "Ga", "N", "Zr", "Pt", "Pt", "Pt", "Pt", "Pt", "Pt", "Zr", "Pt", "Pt", "Pt", "Zr", "Pt", "Pt", "Pt", "Zr"], "cartesian_positions_angstrom": [[-3.148, -1.818, -14.327], [-0.79, 2.259, -14.233], [-3.152, 0.908, -14.231], [-0.79, -0.464, -14.23], [-0.004, 3.636, -11.947], [-3.227, 0.039, -10.543], [-4.71, 2.633, -10.542], [-1.498, 2.776, -10.544], [-0.003, 1.718, -9.847], [-1.657, -0.855, -9.846], [-3.058, 1.861, -9.846], [-0.001, 1.8, -7.889], [-1.585, -0.9, -7.889], [-3.131, 1.822, -7.888], [-3.152, 0.003, -7.314], [0.001, 5.441, -7.314], [-1.567, 2.727, -7.314], [-3.148, 0.001, -5.424], [0.0, -0.004, -5.424], [-1.57, 2.725, -5.424], [-4.718, -0.91, -4.756], [-1.574, 4.54, -4.756], [-3.144, 1.816, -4.756], [-4.718, -0.908, -2.798], [-1.573, 4.54, -2.798], [-3.145, 1.816, -2.798], [-3.145, 0.0, -2.226], [0.0, 0.0, -2.226], [-1.573, 2.724, -2.226], [-3.145, 0.0, -0.334], [0.0, 0.0, -0.334], [-1.573, 2.724, -0.334], [-4.718, -0.908, 0.334], [-1.573, 4.54, 0.334], [-3.145, 1.816, 0.334], [-4.718, -0.908, 2.3], [-1.573, 4.54, 2.3], [-3.145, 1.816, 2.3], [-3.145, 0.0, 2.872], [0.0, 0.0, 2.872], [-1.573, 2.724, 2.872], [-3.146, 0.001, 4.749], [-0.001, 0.0, 4.768], [-1.573, 2.725, 4.769], [-4.708, -0.901, 5.429], [-1.584, 4.547, 5.429], [-3.146, 1.804, 5.429], [-3.146, 0.001, 8.044], [-1.593, 4.552, 7.385], [0.018, 1.829, 7.386], [-3.148, 1.794, 7.386], [-4.72, -2.722, 7.927], [-1.574, 2.725, 7.925], [-4.72, -2.722, 9.776], [-1.575, 2.726, 9.774], [-3.152, 1.932, 10.563], [-0.099, 1.76, 10.562], [-1.475, 4.488, 10.56], [-3.147, 0.002, 10.058], [-3.138, -0.001, 12.926], [-0.815, 4.071, 12.967], [-0.769, 1.393, 12.97], [-3.109, 2.695, 12.97], [-2.348, 1.344, 15.392], [-4.709, 0.006, 15.393], [-2.371, -1.368, 15.392], [0.004, -0.008, 15.301], [-3.933, -1.374, 17.781], [-1.57, -0.013, 17.781], [-3.927, 1.351, 17.781], [-1.571, 2.714, 17.767], [-0.788, 4.071, 20.171], [-3.151, 2.709, 20.175], [-0.786, 1.344, 20.176], [-3.146, -0.014, 20.238]]}}], "notes_on_the_results": {"notes": ["the search could add or remove atoms at the chemical potentials given, as if from a reservoir, and the interface energy includes what that gained; had the two crystals been their only source, with pure elements left over or the alloy's proportions shifted, the same cells would give 2.08 J/m², or less if those elements reacted in turn"]}, "run_times": ["structure search with the learned potential PET-MAD, 2 runs (75 to 195 atoms): 334 to 740 s each on 16 vCPUs (Intel Xeon).", "r²SCAN relaxation in our DFT code, 2 runs (75 to 195 atoms): 222 to 849 s each on 16 vCPUs (AMD EPYC, Intel Xeon).", "r²SCAN single point in our DFT code (195 atoms): 1,107 s on 16 vCPUs (AMD EPYC).", "r²SCAN single point in our DFT code (75 atoms): 83 s on 16 vCPUs (AMD EPYC)."]}